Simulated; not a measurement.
{"formula": "LaCuIn", "space_group": "P-62m", "property": "orbital make-up of the electronic states", "method": {"name": "r²SCAN, with Löwdin's projections of the states", "program": "our DFT code", "known_error": "In our tests on 61 crystals, our DFT code and VASP agreed within 0.05 eV on a centre and 1 point on a share nine times in ten, but another choice of orbitals often changes a share by 10 to 60% of itself, and typically moves a centre by 0.1 eV, or by 0.3 for an early metal's d and 0.7 for a metal's p."}, "notes": ["Our DFT code projects the states on free atoms' orbitals, made orthogonal by Löwdin's method, and our own script averages over energy, so counts and shares are approximate.", "A shell's centre is the mean energy of the middle 80% of its filled states, over all its element's atoms, and its marks are the means around their 10% and 90% points. Its count includes its share of the bonds, so a formally empty shell has one too.", "Energies are from the Fermi level, and states are counted down to −12 eV, or −17 for La 5d, In 5s and In 5p. A shell may have gaps between its marks, so its centre is a mean and needn't be a level. Weight in a distant band can pull a mark far out, and the centre too.", "Densities of states are of both spins, and are converged to about 5%, except beside narrow peaks and in dips. Those at the Fermi level are averaged over about 0.1 eV, so beside a steep edge they take in its tail.", "The rest of the states lies in shells that aren't named, such as most elements' outer s, or in no orbital, as between the atoms. Most metals' empty p shells aren't projected on, so their neighbours' counts and shares take in part of that weight.", "The d shell of La is wide enough to take in part of the neighbours' states, so its weight in the filled states and at the Fermi level can be too high.", "The f shell of La is empty in the free atom, so its count is mixed in from other states, and its weight in the filled states and at the Fermi level depends much on the projection.", "These states are calculated without spin–orbit coupling, which would split In 5p."], "structure": {"cell": {"a": 7.579, "c": 4.256}, "sites": [["La", "3f", 0.4183, 0, 0], ["Cu", "1a", 0, 0, 0], ["Cu", "2d", "1/3", "2/3", 0.5], ["In", "3g", 0.7598, 0, 0.5]], "relaxed_in": "r²SCAN", "starting_structure": "a calculated one from the Open Quantum Materials Database"}, "values": {"filled_shells": {"La 5d": {"electrons_per_atom": 2.3, "centre_eV": -2.06, "lower_mark_eV": -5.1, "upper_mark_eV": -0.3}, "La 4f": {"electrons_per_atom": 0.2, "centre_eV": -1.45, "lower_mark_eV": -3.6, "upper_mark_eV": -0.2}, "Cu 3d": {"electrons_per_atom": 9.7, "centre_eV": -3.23, "lower_mark_eV": -3.5, "upper_mark_eV": -2.8}, "In 5s": {"electrons_per_atom": 1.2, "centre_eV": -5.59, "lower_mark_eV": -7.7, "upper_mark_eV": -2.2}, "In 5p": {"electrons_per_atom": 2.3, "centre_eV": -2.12, "lower_mark_eV": -5.2, "upper_mark_eV": -0.4}}, "states_at_the_fermi_level_per_eV_per_atom": 0.55, "mean_states_per_eV_per_atom_in_ranges_from_the_fermi_level": {"−1.5 to 0 eV": 0.62, "−0.3 to 0 eV": 0.5, "0 to 0.3 eV": 0.65, "0 to 1.5 eV": 0.63}, "shares_at_the_fermi_level_percent": {"La 5d": 52, "In 5p": 24, "Cu 3d": 4, "La 4f": 4, "In 5s": 1, "the rest": 14}, "states_at_the_fermi_level_per_eV_per_atom_of_its_element": {"La 5d": 0.86, "La 4f": 0.066, "Cu 3d": 0.069, "In 5s": 0.022, "In 5p": 0.4}}, "ground_state": {"method": "r²SCAN", "program": "our DFT code", "energy_above_hull_meV_per_atom": 0, "magnetic_order": "none"}, "notes_on_the_results": {"notes": ["Within 1.5 eV of the Fermi level the density of states, per eV and atom and averaged over about 0.1 eV, is highest (1.03) at the upper end of that range. Within 1.5 eV of the Fermi level it is lowest (0.46) at +0.55 eV."]}, "run_times": {"this_property": ["Our DFT code, r²SCAN single point with density of states (9 atoms, 288 k-points, 1,600-point k-mesh for the density of states): 42 s on 16 vCPUs (AMD EPYC)."]}}